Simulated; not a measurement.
{"formula": "CsRbTl2I8", "space_group": "I-4", "property": "relaxed structure and formation energy", "method": {"name": "r²SCAN+rVV10", "program": "dft"}, "notes": ["A learned potential took the relaxation's first steps, and DFT finished it. No distortion of lower symmetry was looked for, except any that an order of spins or orbitals brings, so the crystal may be unstable against one.", "The values with spin–orbit coupling rest on a further run, with no atom moved. All the others leave it out.", "The hull is built from a list of measured and predicted phases of these elements, in the same method. Most of those were relaxed by a learned potential and then loosely by DFT, which in a few left the potential's cell as it was.", "Without spin–orbit coupling, which lowers free atoms of Tl, Pb, Bi and Po, the cohesive energy is too high.", "A label such as Tl1 counts that element's sites, in the structure's order.", "The formation energy is relative to bcc Cs, bcc Rb, hcp Tl and solid I₂.", "Our list of phases has no other structure of this formula, so none was compared.", "The gap of a halide in r²SCAN+rVV10 is typically 25 to 35% too narrow, by our tests.", "With spin–orbit coupling a gap in r²SCAN+rVV10 is usually too narrow, so it needn't be nearer the real one than the gap without."], "structure": {"cell": {"a": 7.987, "c": 18.018}, "sites": [["Cs", "2a", 0, 0, 0], ["Rb", "2c", 0, 0.5, 0.25], ["Tl", "2b", 0, 0, 0.5], ["Tl", "2d", 0, 0.5, 0.75], ["I", "8g", 0.1579, 0.2421, 0.4111], ["I", "8g", 0.166, 0.7436, 0.835]], "relaxed_in": "r²SCAN+rVV10", "before_relaxation": {"source": "a calculated one from the Alexandria database", "space_group": "I-4", "cell": {"a": 8.149, "c": 19.425}, "sites": [["Cs", "2a", 0, 0, 0], ["Rb", "2c", 0, 0.5, 0.25], ["Tl", "2b", 0, 0, 0.5], ["Tl", "2d", 0, 0.5, 0.75], ["I", "8g", 0.1465, 0.2457, 0.4162], ["I", "8g", 0.1561, 0.7455, 0.831]]}}, "values": {"formation_energy_eV_per_atom": -0.804, "energy_above_hull_meV_per_atom": 57, "cohesive_energy_eV_per_atom": 2.3, "band_gap_eV": 1.52, "gap_is_direct": false, "least_direct_gap_eV": 1.56, "density_g_per_cm3": 4.74, "volume_Å3_per_atom": 47.9, "magnetic_order": "none", "formation_energy_with_spin_orbit_eV_per_atom": -0.796, "band_gap_with_spin_orbit_eV": 1.34, "least_direct_gap_with_spin_orbit_eV": 1.38, "dimensions_of_bonding": 3, "is_polar": false, "nearest_neighbours_Å": {"Tl–I": 2.81, "Rb–I": 3.7, "Cs–I": 3.78}, "neighbours": {"Cs": "8 I (4 at 3.78 and 4 at 3.85 Å) [CsI₈ triangular dodecahedron]", "Rb": "8 I (4 at 3.70 and 4 at 3.78 Å) [RbI₈ triangular dodecahedron]", "Tl1": "4 I at 2.81 Å [TlI₄ tetrahedron]", "Tl2": "4 I at 2.81 Å [TlI₄ tetrahedron, angles 107 to 114°]", "I1": "1 Tl at 2.81 Å, 1 Rb at 3.78 Å and 1 Cs at 3.78 Å", "I2": "1 Tl at 2.81 Å, 1 Rb at 3.70 Å and 1 Cs at 3.85 Å"}, "lowest_mixture_of_other_formulas": [{"formula": "CsI3", "space_group": "Pnma", "share_of_atoms": 0.333, "formation_energy_eV_per_atom": -0.954, "structure_is_from": "the Materials Project"}, {"formula": "RbI3", "space_group": "Pnma", "share_of_atoms": 0.333, "formation_energy_eV_per_atom": -0.905, "structure_is_from": "the Materials Project"}, {"formula": "TlI", "space_group": "Cmcm", "share_of_atoms": 0.333, "formation_energy_eV_per_atom": -0.724, "structure_is_from": "the Materials Project"}], "energy_above_that_mixture_meV_per_atom": 57}, "notes_on_the_results": {"notes": ["No moments survive from a start with parallel spins.", "The band gap is indirect, from Γ to a point near k = (0.56, 0.16, 0). The least direct gap lies at Γ. Here k is in the reciprocal axes of the conventional cell."], "on_the_method": {"known_error": "On compounds with a large volume per atom in our tests, it missed measured formation enthalpies by 0.06 eV per atom and volumes by 1.7% on average. Its competing phases and elements may have used any of our builds. Put on one zero, their energies agreed within 0.13 meV per atom in nine of ten, but about one magnetic run in fifty ended in another state."}}, "run_times": {"relaxation_and_ground_state": ["The learned potential PET-MAD, first guess at the structure, which DFT may not use (12 atoms): 15 s on 4 vCPUs (AMD EPYC).", "r²SCAN+rVV10 single point, 2 runs (12 atoms, 16 k-points): 6 s and 11 s (spin-polarised) on 4 vCPUs (AMD EPYC).", "r²SCAN+rVV10 relaxation (12 atoms, 16 k-points, 8 steps): 19 s on 4 vCPUs (AMD EPYC).", "r²SCAN+rVV10 relaxation (12 atoms, 75 k-points, 2 steps): 16 s on 16 vCPUs (Intel Xeon).", "r²SCAN+rVV10 single point with band energies, 2 runs (12 atoms, 16 k-points): 7 s (bands at 25 k-points) and 8 s (bands at 27 k-points) on 16 vCPUs (AMD EPYC).", "r²SCAN+rVV10 single point with band energies (12 atoms, 16 k-points, bands at 15 k-points): 16 s on 4 vCPUs (AMD EPYC).", "r²SCAN+rVV10+SOC single point with band energies, 2 runs (12 atoms, 16 k-points): 12 s (bands at 8 k-points) and 49 s (with a search for the band edges over many further k-points) on 16 vCPUs (AMD EPYC).", "Together these used 29 vCPU-minutes."]}}